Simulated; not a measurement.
{"formula": "Mn2Th3N6", "space_group": "I4/mmm", "property": "magnetic ground state among collinear orders", "method": {"name": "r²SCAN", "program": "dft", "known_error": "On metals of V to Ni other than oxides and halides in our tests, it told rightly whether a magnet has a net moment or is an antiferromagnet in 82 of 96, made strong magnets' net moments 14% too large on average, and gave moments to 13 of 22 that have no magnetic order. Its competing phases and elements may have used any of our builds. Put on one zero, their energies agreed within 0.13 meV per atom in nine of ten, but about one magnetic run in fifty ended in another state."}, "notes": ["The moments are spins alone, and a site's is that within a sphere whose radius is about 0.4 of its atom's shortest bond.", "A label such as N1 counts that element's sites, in the structure's order.", "The values with spin–orbit coupling rest on a further run, with no atom moved and the spins started along c. All the others leave it out.", "Plain r²SCAN's moments in the antiferromagnetic metals that we tested were about right where the measured ones are large, but 1 to 2 μB too high where those are about 2 μB or less. Plain r²SCAN also gives moments, small or large, to many metals that have no magnetic order."], "caution": "Some of these results are doubtful; see the notes after them.", "structure": {"cell": {"a": 3.848, "c": 19.545}, "sites": [["Mn", "4e", 0, 0, 0.4065], ["Th", "2a", 0, 0, 0], ["Th", "4e", 0, 0, 0.1789], ["N", "4e", 0, 0, 0.2981], ["N", "8g", 0, 0.5, 0.0852]], "relaxed_in": "r²SCAN", "starting_structure": "a calculated one from the Alexandria database"}, "values": {"magnetic_order": "antiferromagnetic", "kind_of_order_is_decided_in_this_method": true, "net_moment_μB_per_formula_unit": 0.0, "site_moments_μB": {"Mn": [2.66, -2.66], "N1": [0.05, -0.05]}, "with_spin_orbit": {"sizes_of_spin_moments_μB": {"Mn": 2.66}}, "without_it_on_the_same_k_points": {"sizes_of_spin_moments_μB": {"Mn": 2.66}}, "list_of_orders": [{"order": "the ground state's order (spins opposed in all of the Mn–Mn pairs at 3.77 Å, all at 3.87 Å and half at 6.59 Å)", "energy_meV_per_magnetic_atom": -279}, {"order": "spins opposed in none of the Mn–Mn pairs at 3.77 Å, all at 3.87 Å and half at 6.59 Å", "energy_meV_per_magnetic_atom": -191}, {"order": "spins opposed in all of the Mn–Mn pairs at 3.77 Å, half at 3.87 Å and half at 6.59 Å", "energy_meV_per_magnetic_atom": -168}, {"order": "spins opposed in none of the Mn–Mn pairs at 3.77 Å, half at 3.87 Å and half at 6.59 Å", "energy_meV_per_magnetic_atom": -75}, {"order": "parallel spins", "energy_meV_per_magnetic_atom": 0}]}, "ground_state": {"method": "r²SCAN", "program": "dft", "energy_above_hull_meV_per_atom": 0}, "notes_on_the_results": {"notes": ["By their coarse meshes of k-points, the list's energies can be several meV off.", "Spins are opposed in all of the Mn–Mn pairs at 3.66 Å and in all at 3.85 Å. The pairs that N bridges at over 140° are Mn–N–Mn at 3.85 Å (170°), all opposed.", "This is the lowest state found from nine collinear starts. The list's distances and energies, per Mn, are from rougher runs with fewer k-points, on the structure relaxed from parallel spins. With the two compared states relaxed and with the full k-points, this state lies 310 meV per Mn below parallel spins. The list leaves out further states, from −56 up.", "The ground state's bands, in r²SCAN, touch or overlap only slightly, and that functional can close a real gap."]}}